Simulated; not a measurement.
{"formula": "La4AsTe3", "space_group": "Cmmm", "property": "orbital make-up of the electronic states", "method": {"name": "r²SCAN+rVV10, with Löwdin's projections of the states", "program": "our DFT code", "known_error": "In our tests on 61 crystals, our DFT code and VASP agreed within 0.05 eV on a centre and 1 point on a share nine times in ten, but another choice of orbitals often changes a share by 10 to 60% of itself, and typically moves a centre by 0.1 eV, or by 0.3 for an early metal's d and 0.7 for a metal's p."}, "notes": ["Our DFT code projects the states on free atoms' orbitals, made orthogonal by Löwdin's method, and our own script averages over energy, so counts and shares are approximate.", "A shell's centre is the mean energy of the middle 80% of its filled states, over all its element's atoms, and its marks are the means around their 10% and 90% points. Its count includes its share of the bonds, so a formally empty shell has one too.", "Energies are from the Fermi level, and states are counted down to −12 eV, or −17 for La 5d, As 4s, As 4p, Te 5s and Te 5p. A shell may have gaps between its marks, so its centre is a mean and needn't be a level. Weight in a distant band can pull a mark far out, and the centre too.", "Densities of states are of both spins, and are converged to about 5%, except beside narrow peaks and in dips. Those at the Fermi level are averaged over about 0.1 eV, so beside a steep edge they take in its tail.", "The rest of the states lies in shells that aren't named, such as most elements' outer s, or in no orbital, as between the atoms. Most metals' empty p shells aren't projected on, so their neighbours' counts and shares take in part of that weight.", "The d shell of La is wide enough to take in part of the neighbours' states, so its weight in the filled states and at the Fermi level can be too high.", "The f shell of La is empty in the free atom, so its count is mixed in from other states, and its weight in the filled states and at the Fermi level depends much on the projection.", "These states are calculated without spin–orbit coupling, which would split Te 5p."], "values": {"filled_shells": {"La 5d": {"electrons_per_atom": 2.1, "centre_eV": null, "lower_mark_eV": null, "upper_mark_eV": -0.3}, "La 4f": {"electrons_per_atom": 0.2, "centre_eV": -2.17, "lower_mark_eV": -4.3, "upper_mark_eV": -0.2}, "As 4s": {"electrons_per_atom": 1.5, "centre_eV": -10.71, "lower_mark_eV": -10.8, "upper_mark_eV": -10.6}, "As 4p": {"electrons_per_atom": 3.7, "centre_eV": -2.76, "lower_mark_eV": -3.6, "upper_mark_eV": -2.4}, "Te 5s": {"electrons_per_atom": 1.6, "centre_eV": -12.12, "lower_mark_eV": -12.5, "upper_mark_eV": -11.9}, "Te 5p": {"electrons_per_atom": 4.4, "centre_eV": -3.89, "lower_mark_eV": -4.8, "upper_mark_eV": -3.0}}, "states_at_the_fermi_level_per_eV_per_atom": 0.51, "mean_states_per_eV_per_atom_in_ranges_from_the_fermi_level": {"−1.5 to 0 eV": 0.25, "−0.3 to 0 eV": 0.42, "0 to 0.3 eV": 0.54, "0 to 1.5 eV": 1.82}, "shares_at_the_fermi_level_percent": {"La 5d": 74, "La 4f": 15, "Te 5p": 5, "As 4p": 1, "the rest": 5}, "states_at_the_fermi_level_per_eV_per_atom_of_its_element": {"La 5d": 0.75, "La 4f": 0.15, "As 4s": 0.003, "As 4p": 0.054, "Te 5s": 0.003, "Te 5p": 0.066}}, "structure": {"cell": {"a": 9.102, "b": 12.792, "c": 4.493}, "sites": [["La", "4g", 0.2717, 0, 0], ["La", "4j", 0, 0.2624, 0.5], ["As", "2c", 0.5, 0, 0.5], ["Te", "2d", 0, 0, 0.5], ["Te", "4e", 0.25, 0.25, 0]], "relaxed_in": "r²SCAN+rVV10", "starting_structure": "a calculated one from the Alexandria database"}, "ground_state": {"method": "r²SCAN+rVV10", "program": "our DFT code", "energy_above_hull_meV_per_atom": 3, "magnetic_order": "none"}, "notes_on_the_results": {"notes": ["Part of La 5d lies far down, among the s bands, which pull its lower mark down to −8.4 eV, and can pull its centre too, which comes out at −2.99 eV, so neither is given as a value.", "Within 1.5 eV of the Fermi level the density of states, per eV and atom and averaged over about 0.1 eV, is highest (9.16) at the upper end of that range. Unaveraged, it is under 0.002, as in a gap or a very light band, from about −1.98 to −1.43 eV."]}, "run_times": {"this_property": ["Our DFT code, r²SCAN+rVV10 single point with density of states (8 atoms, 200 k-points, 1,215-point k-mesh for the density of states): 34 s on 16 vCPUs (AMD EPYC)."]}}